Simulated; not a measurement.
{"material": "amorphous SiO₂/largely crystalline HfO₂ with an oxide layer of 75% Ge and 25% Ba", "family": "dipole layers between amorphous silica and largely crystalline hafnia", "design": {"dopant": "Ba", "codopant": "Ge", "share": 75}, "added_cations_1e14_per_cm2": {"Ba": 1.81, "Ge": 5.44}, "method": "Learned potentials made this structure. NEP89 quenched the two films, and PET-MAD relaxed them, and then, with every mass set to 25 u, melted the middle of the stack at 5000 K, held it at 3200 K for 4.5 ps, cooled it to 1400 K in 9 ps and then to 100 K, and relaxed it. r²SCAN at 500 eV (PAW, Γ point, dipole correction) then relaxed it for up to 12 steps, towards 0.12 eV/Å. Atoms tagged 0 stayed where the potentials put them, and those tagged 2 moved as one body. The undoped stacks' and crystalline oxides' values were calculated beforehand in the DFT code, with the same PAW files. A threshold shift is the vacuum step of a blank, which is the same stack with a layer of HfO₂, less this stack's.", "check_against_measurements": "This method missed its check: for six elements, differences between mean shifts were 0.32 V off, where 0.25 was allowed and predicting no change gives 0.44. That supports a large change's direction, and not its size. The other quantities are unchecked. No measured shift was compared for Ba. No measured shift was compared for Ge.", "limits": "There is no silicon channel, gate metal or fixed charge, and the layer was put at the interface by hand. The potentials have no explicit long-range electrostatics. PET-MAD's energies favour large dipoles more than r²SCAN's do, so it probably exaggerates differences between layers. The slab's free faces can set its gap. The melt's height is fixed by an assumed volume for each oxide, which the added thickness mostly repeats.", "note": "This is one small glass. Its step scatters from glass to glass by 0.6 to 1.2 V, depending on the layer, so only the mean of many is a prediction. A state's shares are as the DFT code divides it among the atoms, and another division would give other shares.", "zero_of_the_shifts": "The blank only adds HfO₂ to HfO₂, which should shift nothing, yet its vacuum step lies 0.26 ± 0.05 V from that of the stack with no layer, for an unknown cause. So the zero of these shifts is unsure by about that much, and those from the blank were mostly more negative than the measured ones.", "threshold_shift_of_all_cells_V": {"mean": -0.513, "standard_error": 0.077, "cells": 126, "mean_from_the_stack_with_no_layer": -0.243}, "r2SCAN": {"vacuum_step_hafnia_less_silica_eV": -1.052, "slab_gap_eV": 4.31, "highest_filled_state_shares": {"Si": 0.0, "O": 0.95, "Hf": 0.05, "Ge": 0.0, "Ba": 0.0}, "lowest_empty_state_shares": {"Si": 0.01, "O": 0.58, "Hf": 0.19, "Ge": 0.19, "Ba": 0.02}, "threshold_shift_V": -0.475, "largest_force_left_eV_per_angstrom": 0.073, "dopants": {"Ba": {"effective_coordination_number": 5.96, "oxygen_bond_angstrom": 2.761, "share_of_its_oxygens_on_Si": 0.42, "share_of_its_oxygens_on_Hf": 0.58}, "Ge": {"effective_coordination_number": 4.09, "oxygen_bond_angstrom": 1.774, "share_of_its_oxygens_on_Si": 0.17, "share_of_its_oxygens_on_Hf": 0.7}}, "Si_O_Si_bridges": 45, "oxygens_on_one_Si": 6, "O_O_bonds": 0}, "structure_from_the_learned_potentials": {"cell_angstrom": [10.5, 10.5, 30.0], "elements": "Si Si O O Si O Si O Si Si O O O O O O Si O O Si O O Si O O O O O Si O O O O Si O O Si Si O O Si O Si Si O O Si Si O O O O O O Si O O O O O O O Si O O Si O Si Si O O Si O O O Hf Hf O Hf Hf O Hf Hf O O O O O O Hf O O O O O O O O O Hf Hf O O O Hf Hf O O O Hf O O O O Hf O Hf O O Hf Hf O Hf Hf Hf Hf O O O O O Hf O Hf O O O O O Hf O O O Hf Ge O Ge Ge Ba O Ge O O Ge Ge O O O O Ba O O O O O O", "tags": "1010111100011110001000011011000000011001111000111010100111000110000100011122122211121221221112212221211211121222212111221211212111222211212111221111111111111111111111", "positions_angstrom": [[10.447, 3.854, 13.796], [3.743, 7.962, 6.493], [7.118, 6.018, 13.243], [6.683, 7.696, 8.388], [9.993, 4.916, 11.07], [1.285, 7.936, 9.772], [6.127, 9.698, 12.34], [2.726, 5.638, 9.581], [7.82, 4.75, 7.546], [2.595, 2.684, 7.822], [5.491, 1.182, 6.659], [2.391, 0.644, 12.757], [4.642, 5.564, 12.666], [5.682, 8.179, 12.866], [5.985, 9.86, 10.732], [7.615, 5.301, 9.064], [2.109, 6.927, 8.802], [10.08, 1.79, 8.659], [6.211, 6.696, 10.826], [6.416, 6.373, 9.272], [4.412, 10.348, 8.621], [3.906, 3.559, 8.142], [4.159, 0.345, 7.085], [7.69, 9.874, 12.746], [6.257, 3.445, 12.631], [9.396, 4.462, 7.382], [3.853, 2.802, 12.876], [4.198, 1.22, 10.844], [6.806, 7.455, 6.776], [1.114, 6.364, 7.67], [6.284, 1.548, 9.156], [2.072, 2.208, 9.259], [2.573, 7.153, 5.641], [4.028, 4.717, 9.262], [5.128, 5.672, 8.61], [0.257, 3.872, 10.115], [10.146, 7.893, 9.895], [6.64, 1.864, 7.59], [7.368, 5.939, 6.52], [0.543, 4.439, 15.15], [0.807, 1.046, 12.625], [0.222, 4.894, 12.546], [9.232, 9.206, 12.633], [9.496, 8.738, 6.848], [3.752, 9.564, 6.193], [1.523, 3.654, 7.149], [3.873, 1.214, 12.433], [0.562, 2.316, 9.807], [4.539, 4.033, 10.626], [0.493, 5.216, 5.453], [8.497, 4.342, 11.326], [6.892, 3.44, 7.313], [0.529, 2.381, 13.485], [9.544, 8.254, 8.409], [1.056, 6.641, 6.078], [9.885, 6.365, 10.39], [9.543, 8.87, 11.038], [0.427, 1.375, 11.09], [3.296, 7.754, 8.057], [2.926, 1.389, 6.932], [8.011, 1.134, 7.193], [10.349, 10.332, 13.078], [4.771, 3.975, 12.221], [10.473, 7.84, 5.896], [5.292, 7.533, 6.16], [9.605, 1.288, 7.165], [10.063, 10.273, 6.783], [5.239, 0.501, 9.839], [0.107, 3.94, 6.445], [7.954, 8.522, 6.306], [10.096, 2.412, 6.056], [5.852, 6.632, 12.393], [4.029, 5.303, 15.991], [6.041, 9.656, 17.011], [1.911, 4.061, 22.73], [8.631, 0.56, 24.112], [7.213, 2.153, 19.278], [4.629, 7.566, 22.536], [3.384, 0.562, 24.121], [6.045, 2.312, 23.011], [3.436, 2.659, 20.273], [1.852, 9.315, 19.157], [0.132, 3.684, 17.008], [9.882, 4.064, 22.526], [0.523, 2.193, 20.875], [9.88, 0.563, 22.53], [4.68, 2.315, 24.488], [5.866, 2.347, 20.925], [4.63, 0.566, 22.534], [0.798, 5.812, 23.012], [8.66, 5.596, 20.243], [5.892, 9.096, 20.817], [9.828, 1.9, 16.522], [9.879, 7.563, 22.527], [1.91, 7.564, 22.732], [8.524, 2.14, 20.718], [9.928, 2.315, 24.486], [7.488, 9.313, 24.536], [7.487, 5.808, 24.541], [6.801, 9.234, 18.954], [6.045, 9.312, 23.014], [1.786, 6.125, 17.367], [4.825, 2.605, 17.226], [2.237, 2.312, 24.547], [9.388, 7.525, 20.377], [9.78, 0.492, 20.424], [4.45, 7.934, 15.731], [2.238, 9.313, 24.546], [8.485, 9.34, 20.395], [3.382, 7.562, 24.123], [7.16, 0.562, 22.72], [4.63, 4.069, 22.536], [1.91, 0.562, 22.733], [0.579, 9.384, 20.884], [0.797, 2.312, 23.015], [5.465, 5.926, 20.93], [7.924, 5.391, 18.272], [7.915, 7.477, 18.67], [9.929, 9.308, 24.486], [8.634, 7.558, 24.113], [9.924, 3.867, 20.401], [7.486, 2.31, 24.535], [4.252, 0.878, 20.402], [4.471, 7.67, 20.484], [0.796, 9.311, 23.015], [3.689, 6.771, 17.351], [7.16, 4.062, 22.721], [9.41, 5.481, 16.998], [0.77, 4.382, 18.913], [5.828, 0.621, 19.181], [7.156, 7.56, 22.728], [3.382, 4.062, 24.122], [9.929, 5.809, 24.483], [8.633, 4.059, 24.111], [0.61, 5.863, 20.849], [6.457, 3.985, 19.092], [4.68, 5.813, 24.498], [9.282, 7.977, 13.629], [2.237, 5.813, 24.542], [4.818, 4.077, 20.338], [2.725, 7.117, 19.538], [4.195, 5.047, 18.566], [4.682, 9.315, 24.492], [6.043, 5.81, 23.019], [1.272, 6.105, 19.104], [1.944, 2.745, 16.992], [9.615, 0.335, 17.225], [7.692, 4.377, 12.852], [0.398, 7.324, 15.528], [2.833, 8.777, 17.421], [4.339, 9.486, 16.539], [0.288, 7.651, 18.919], [0.332, 0.138, 18.6], [4.99, 4.348, 17.067], [3.256, 1.694, 17.223], [5.196, 7.787, 18.618], [3.3, 9.488, 20.526], [8.291, 0.512, 18.468], [3.077, 0.609, 18.634], [7.24, 7.794, 15.442], [6.547, 5.148, 16.794], [5.074, 0.248, 13.051], [9.429, 9.39, 16.354], [3.643, 0.491, 15.961], [8.915, 3.449, 18.564], [8.803, 3.769, 14.019]]}, "structure_after_r2SCAN": {"cell_angstrom": [10.5, 10.5, 30.0], "elements": "Si Si O O Si O Si O Si Si O O O O O O Si O O Si O O Si O O O O O Si O O O O Si O O Si Si O O Si O Si Si O O Si Si O O O O O O Si O O O O O O O Si O O Si O Si Si O O Si O O O Hf Hf O Hf Hf O Hf Hf O O O O O O Hf O O O O O O O O O Hf Hf O O O Hf Hf O O O Hf O O O O Hf O Hf O O Hf Hf O Hf Hf Hf Hf O O O O O Hf O Hf O O O O O Hf O O O Hf Ge O Ge Ge Ba O Ge O O Ge Ge O O O O Ba O O O O O O", "tags": "1010111100011110001000011011000000011001111000111010100111000110000100011122122211121221221112212221211211121222212111221211212111222211212111221111111111111111111111", "positions_angstrom": [[10.547, 4.011, 13.794], [3.743, 7.962, 6.493], [7.164, 6.122, 13.238], [6.683, 7.696, 8.388], [10.004, 4.951, 11.036], [1.294, 7.942, 9.771], [6.13, 9.721, 12.337], [2.724, 5.636, 9.577], [7.82, 4.75, 7.546], [2.595, 2.684, 7.822], [5.491, 1.182, 6.659], [2.392, 0.724, 12.769], [4.665, 5.602, 12.678], [5.644, 8.22, 12.826], [6.002, 9.89, 10.729], [7.615, 5.301, 9.064], [2.109, 6.927, 8.802], [10.08, 1.79, 8.659], [6.224, 6.699, 10.826], [6.416, 6.373, 9.272], [4.412, 10.348, 8.621], [3.906, 3.559, 8.142], [4.159, 0.345, 7.085], [7.699, 9.856, 12.754], [6.318, 3.533, 12.665], [9.396, 4.462, 7.382], [3.913, 2.841, 12.877], [4.195, 1.236, 10.841], [6.806, 7.455, 6.776], [1.114, 6.364, 7.67], [6.284, 1.548, 9.156], [2.072, 2.208, 9.259], [2.573, 7.153, 5.641], [4.028, 4.717, 9.262], [5.128, 5.672, 8.61], [0.235, 3.931, 10.026], [10.156, 7.922, 9.893], [6.64, 1.864, 7.59], [7.368, 5.939, 6.52], [0.753, 4.692, 15.05], [0.816, 1.175, 12.645], [0.3, 4.947, 12.464], [9.282, 9.285, 12.606], [9.496, 8.738, 6.848], [3.752, 9.564, 6.193], [1.523, 3.654, 7.149], [3.892, 1.26, 12.436], [0.559, 2.369, 9.788], [4.561, 4.056, 10.634], [0.493, 5.216, 5.453], [8.529, 4.364, 11.354], [6.892, 3.44, 7.313], [0.567, 2.498, 13.525], [9.544, 8.254, 8.409], [1.056, 6.641, 6.078], [9.856, 6.408, 10.381], [9.581, 8.937, 11.017], [0.427, 1.506, 11.118], [3.296, 7.754, 8.057], [2.926, 1.389, 6.932], [8.011, 1.134, 7.193], [10.334, 10.464, 13.056], [4.824, 4.021, 12.229], [10.473, 7.84, 5.896], [5.292, 7.533, 6.16], [9.605, 1.288, 7.165], [10.063, 10.273, 6.783], [5.234, 0.513, 9.841], [0.107, 3.94, 6.445], [7.954, 8.522, 6.306], [10.096, 2.412, 6.056], [5.868, 6.676, 12.399], [4.592, 5.824, 15.95], [6.516, 10.138, 16.995], [2.412, 4.546, 22.709], [9.131, 1.045, 24.091], [7.716, 2.619, 19.255], [5.13, 8.051, 22.515], [3.884, 1.047, 24.1], [6.545, 2.797, 22.99], [3.951, 3.157, 20.257], [2.343, 9.797, 19.148], [0.585, 4.097, 16.993], [10.382, 4.549, 22.505], [1.028, 2.672, 20.847], [10.381, 1.048, 22.508], [5.18, 2.801, 24.467], [6.373, 2.834, 20.9], [5.13, 1.051, 22.513], [1.298, 6.297, 22.99], [9.169, 6.054, 20.237], [6.4, 9.565, 20.798], [10.313, 2.311, 16.512], [10.379, 8.049, 22.506], [2.411, 8.049, 22.71], [9.026, 2.612, 20.691], [10.429, 2.8, 24.465], [7.989, 9.798, 24.514], [7.988, 6.293, 24.52], [7.295, 9.702, 18.927], [6.545, 9.797, 22.992], [2.278, 6.639, 17.314], [5.312, 3.096, 17.196], [2.738, 2.798, 24.526], [9.886, 7.998, 20.359], [10.276, 0.967, 20.408], [4.894, 8.448, 15.705], [2.739, 9.798, 24.525], [8.988, 9.817, 20.372], [3.883, 8.047, 24.102], [7.66, 1.047, 22.699], [5.13, 4.555, 22.515], [2.41, 1.048, 22.712], [1.085, 9.874, 20.871], [1.298, 2.797, 22.994], [5.97, 6.41, 20.908], [8.442, 5.861, 18.271], [8.419, 7.932, 18.675], [10.43, 9.794, 24.465], [9.134, 8.044, 24.092], [10.452, 4.347, 20.38], [7.987, 2.795, 24.514], [4.75, 1.365, 20.382], [4.972, 8.154, 20.466], [1.297, 9.797, 22.994], [4.177, 7.267, 17.331], [7.661, 4.547, 22.7], [9.934, 5.956, 17.01], [1.279, 4.866, 18.874], [6.328, 1.089, 19.179], [7.657, 8.045, 22.707], [3.883, 4.547, 24.101], [10.429, 6.295, 24.462], [9.133, 4.545, 24.09], [1.116, 6.336, 20.824], [6.974, 4.456, 19.066], [5.18, 6.298, 24.477], [9.441, 8.079, 13.619], [2.737, 6.298, 24.521], [5.335, 4.566, 20.311], [3.233, 7.568, 19.518], [4.717, 5.532, 18.527], [5.182, 9.8, 24.471], [6.543, 6.295, 22.998], [1.769, 6.586, 19.061], [2.434, 3.252, 16.941], [10.088, 0.744, 17.201], [7.753, 4.48, 12.894], [0.762, 7.698, 15.469], [3.349, 9.278, 17.439], [4.813, 9.994, 16.536], [0.79, 8.132, 18.91], [0.812, 0.59, 18.573], [5.509, 4.836, 17.042], [3.741, 2.198, 17.204], [5.698, 8.256, 18.595], [3.81, 9.967, 20.494], [8.77, 0.966, 18.436], [3.564, 1.124, 18.62], [7.524, 8.063, 15.413], [7.086, 5.59, 16.77], [5.092, 0.29, 13.043], [9.886, 9.801, 16.334], [4.101, 0.986, 15.939], [9.438, 3.91, 18.543], [8.907, 3.972, 14.074]]}, "run_times": ["melt and quench of 2 cells with the learned potential PET-MAD, 64 runs (166 atoms): 2,185 to 6,612 s each on 4 vCPUs (AMD EPYC, Intel Xeon).", "r²SCAN relaxation, 128 runs (166 atoms): 106 to 1,053 s each on 16 vCPUs (AMD EPYC, Intel Xeon).", "HSE06 single point, 4 runs (166 atoms): 388 to 528 s each on 16 vCPUs (AMD EPYC)."]}